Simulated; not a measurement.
{"formula": "RbK3Au2As2", "space_group": "Pm", "property": "refractive index and optical absorption", "method": {"name": "r²SCAN+rVV10 by independent particles, moved to HSE06's gap, without excitons, local fields, phonons or spin–orbit coupling", "program": "dft", "known_error": "In our tests on 54 crystals with direct gaps over 1.2 eV, it missed the refractive index measured below the gap by 3% on average, while Abbe numbers were about a quarter too high, and absorption near the edge was often only half the measured."}, "notes": ["If p, d or f levels of Au form a band edge, spin–orbit coupling mixes them, which can brighten a weak or forbidden transition, though not one that parity forbids, and can shrink the spread between polarisations.", "The onsets share the error of HSE06's gap. In our tests on 150 semiconductors to which it gave 1 to 4 eV, HSE06 missed the measured gap by 0.3 eV on average, and was up to about 1 eV too narrow in ionic ones.", "The remaining notes are on the crystal's structure and ground state.", "The gap in r²SCAN+rVV10 is typically 20 to 30% too narrow, by our tests."], "caution": "Some of these results are doubtful; see the notes after them.", "structure": {"cell": {"a": 6.196, "b": 6.202, "c": 6.364, "beta": 105.41}, "sites": [["Rb", "1a", 0, 0, 0], ["K", "1a", 0.347, 0, 0.662], ["K", "1b", 0.0559, 0.5, 0.3457], ["K", "1b", 0.7079, 0.5, 0.6842], ["Au", "2c", 0.5312, 0.2513, 0.1737], ["As", "1a", 0.7772, 0, 0.4399], ["As", "1b", 0.2767, 0.5, 0.9102]], "relaxed_in": "r²SCAN+rVV10", "starting_structure": "a calculated one from the Open Quantum Materials Database"}, "values": {"refractive_index_at_long_wavelengths": 2.65, "electronic_permittivity": 7.04, "refractive_index_at_589_nm": 3.36, "refractive_index_at_589_nm_by_polarisation": {"at 37° from a": 2.77, "at 53° from c": 3.52, "along b": 3.73}, "birefringence_at_long_wavelengths": 0.598, "birefringence_at_589_nm": 0.955, "abbe_number": null, "onset_of_direct_absorption_at_1_per_μm_eV": 2.07, "onset_above_band_gap_eV": 0.52, "onset_of_direct_absorption_at_10_per_μm_eV": 2.35, "direct_absorption_at_589_nm_per_μm": 1.7, "efficiency_of_an_ideal_solar_cell_0.5_μm_thick_by_direct_absorption_percent": 20.1}, "ground_state": {"method": "r²SCAN+rVV10", "program": "dft", "energy_above_hull_meV_per_atom": 4, "magnetic_order": "none"}, "notes_on_the_results": {"notes": ["Every transition is moved up by 0.35 eV, which makes the least direct gap 1.56 eV, as in HSE06. That is also its band gap, to within 0.02 eV.", "The transition across r²SCAN+rVV10's least direct gap, at Γ, is weak: its Kane energy 2|p|²/m is 0.30 eV, as a mean over polarisations. The first transition at that point whose mean Kane energy is 1 eV or more lies 0.69 eV higher.", "Direct absorption that is under 1 per μm, but can still matter in a thick piece, begins at the least direct gap of 1.56 eV.", "Some polarisation reaches 1 per μm at 1.62 eV, and at 2.20 eV all of them do, a spread of 0.58 eV. The first polarisation lies at 24° from c and the last along b, 90° apart. In between, the strongest absorption falls back to 1.3 per μm, at 2.01 eV.", "Up to 9 eV, the mean ε₂, smoothed by 0.1 eV, has a peak of 13 at 3.4 eV.", "Light of 589 nm lies above the direct gap, so the index there is the real part of a complex one, which we haven't tested and which can change fast with the wavelength. The mean index rises by 0.5644 from 656 to 486 nm, for an Abbe number of 4.2, which doesn't count, since the crystal absorbs at or near those wavelengths.", "Sunlight (AM1.5G) offers 27.3 mA/cm² above the band gap of 1.55 eV, of which a film 500 nm thick on a mirror, with no reflection at its front, absorbs 17.7. With only the radiative loss of a perfect absorber with that gap, a film's efficiency would be 20.1%.", "Spin–orbit coupling, which is left out, narrows the least direct gap by 0.09 eV, and may move the onsets by as much."]}, "run_times": {"this_property": ["HSE06 single point with band energies (8 atoms, 72 k-points, bands at 4 k-points): 34 s on 16 vCPUs (Intel Xeon).", "r²SCAN+rVV10 single point with independent-particle optics (8 atoms, 72 k-points, 36-point k-mesh for the optics, 94 bands, k·p interpolation between the k-points): 91 s on 4 vCPUs (Intel Xeon).", "r²SCAN+rVV10 single point with independent-particle optics (8 atoms, 72 k-points, 1 k-point for the optics, 14 empty bands): 67 s on 4 vCPUs (Intel Xeon).", "Together these used 20 vCPU-minutes."]}}